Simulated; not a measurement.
{"formula": "RbBrF2", "space_group": "R-3m", "property": "band gap under pressure", "method": {"name": "r²SCAN, from cells of slightly less and more volume with the shape and atoms relaxed, at 0 K", "program": "dft", "known_error": "In our tests of r²SCAN on nine mostly stiff crystals without moments, the gap's dE/d ln V was on average 1.0 eV from the measured one and its dE/dP 7 meV per GPa, though a soft crystal's error per GPa can be many times that."}, "notes": ["The remaining notes are on the crystal's structure and ground state.", "The gap of a halide in r²SCAN is typically 25 to 35% too narrow, by our tests."], "caution": "Some of these results are doubtful; see the notes after them.", "values": {"gap_slope_with_pressure_meV_per_GPa": 25.8, "gap_slope_with_log_volume_eV": -0.42, "least_direct_gap_slope_with_log_volume_eV": -0.79, "hydrostatic_bulk_modulus_GPa": 16.2}, "structure": {"cell": {"a": 4.617, "c": 17.557}, "sites": [["Rb", "3a", 0, 0, 0], ["Br", "3b", 0, 0, 0.5], ["F", "6c", 0, 0, 0.3874]], "relaxed_in": "r²SCAN", "starting_structure": "a calculated one from the Open Quantum Materials Database"}, "ground_state": {"method": "r²SCAN", "program": "dft", "energy_above_hull_meV_per_atom": 0, "band_gap_eV": 3.41, "magnetic_order": "none"}, "notes_on_the_results": {"notes": ["With 2% less and more volume (steps of 0.02 in ln V), and the shape and atoms relaxed, the pressure changes by +0.34 and −0.31 GPa, which is a bulk modulus of 16.2 GPa. Each 1% of volume changes a by 0.27% and c by 0.45%.", "The r²SCAN gap changes by +9 meV when squeezed and by −8 meV when stretched, so dE/d ln V is −0.42 eV and dE/dP is 25.8 meV per GPa.", "The least direct gap changes by +16 meV when squeezed and by −15 meV when stretched, so its dE/d ln V is −0.79 eV and its dE/dP is 49.0 meV per GPa.", "In this method a strain lowers the structure's energy, so it is mechanically unstable, and these results are for it with its symmetry kept.", "A slope of under 1 eV in the volume is within the method's error, so even its sign is unsure."]}, "run_times": {"this_property": ["r²SCAN relaxation in a fixed cell, 5 runs (4 atoms, 320 k-points): from 6 s to 8 s (both of those: 1 step) on 4 vCPUs (Intel Xeon), summing to 37 s.", "r²SCAN single point with band energies, 3 runs (4 atoms, 108 k-points, bands at 40 k-points): 6 to 7 s each on 4 vCPUs (Intel Xeon), summing to 20 s.", "Together these used 3.8 vCPU-minutes."]}}